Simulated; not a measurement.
{"formula": "Cu2InAlSe4", "space_group": "I-42m", "property": "point defect", "of": {"defect": "In on Al's site"}, "method": {"name": "r²SCAN supercell at one k-point, searched from several starting structures in PBEsol, corrected for its size, and set against HSE06's band edges", "program": "VASP 6.6.1, with our DFT code for the band edges and the permittivity, and pydefect 0.10.1 for the correction"}, "notes": ["Charges from +2 to −2 were calculated, in a supercell of 48 atoms whose images lie 10.6 Å apart. There, at one mean-value k-point, away from Γ, VASP relaxed 15 defect structures with PBEsol, and then, with r²SCAN, the best at each charge that the defect held. A relaxation stops, often at its first step in the second functional, once it is predicted to gain under 4 meV more in the first or 8 meV in the second, and that gain is counted. One that runs out of steps may have up to 50 meV left. The size correction (after Kumagai and Oba) uses a static permittivity of 9.9 to 10.8 by axis, from our DFT code's perturbation theory with r²SCAN. That functional gives this crystal a direct gap of only 0.43 eV, so the permittivity is a rough one, from a coarse k-mesh that avoids the points of high symmetry.", "An electron that might trap itself beside it wasn't sought. Only the nearest neighbours are listed, so longer bonds may be left out.", "The remaining notes are on the crystal's structure and ground state.", "r²SCAN puts Cu's and Ag's filled d levels too high, so such a compound's gap is typically 0.6 to 1.1 eV too narrow, and can close."], "caution": "Some of these results are doubtful; see the notes after them.", "values": {"host_band_gap_eV": 1.18, "stable_charges": [0], "transition_levels": [], "formation_energy_with_fermi_level_at_valence_band_top_eV": {"0": 0.08}, "formation_energy_with_fermi_level_in_mid_gap_eV": 0.08, "growth_for_these_energies": {"favours_the_defect": "most", "chemical_potentials_from_elements_at_0_K_eV": {"In": -0.49, "Al": -1.27}, "in_equilibrium_with": ["the phases into which the crystal would decompose, in its place", "solid CuAlSe₂ from the Materials Project", "solid CuInSe₂ from the Materials Project"]}}, "structure": {"cell": {"a": 5.694, "c": 11.354}, "sites": [["Cu", "4d", 0, 0.5, 0.25], ["In", "2a", 0, 0, 0], ["Al", "2b", 0, 0, 0.5], ["Se", "8i", 0.2341, 0.2341, 0.3673]], "relaxed_in": "r²SCAN", "starting_structure": "a calculated one from the Alexandria database"}, "ground_state": {"method": "r²SCAN", "program": "our DFT code", "energy_above_hull_meV_per_atom": 5, "magnetic_order": "none"}, "notes_on_the_results": {"notes": ["Aligned by the mean electrostatic potential, HSE06's valence-band top lies 0.65 eV below r²SCAN's, and its conduction-band bottom 0.10 eV above r²SCAN's, whose gap is 0.44 eV with the supercell's settings. Unless it is said below, a deep level stays put while those edges move, so its depth changes by that edge's shift.", "The defect is neutral at every Fermi level, with no level in the gap.", "At a charge of 0, it has 4 Se at 2.60 Å, where Al had 4 Se at 2.41 Å.", "These energies put the crystal 5 meV per atom above its competing phases of other formulas, which is within the functional's error, so it is taken as level with them, which narrows the chemical potentials' range or fixes them.", "Another form of this crystal is 1 meV per atom lower, so this one may be unstable to a distortion that this supercell can't hold."], "on_the_method": {"known_error": "This sort of defect wasn't checked systematically, but donors' levels deeper than 0.1 eV were 0.4 eV from measured ones on average, and anion vacancies' 0.6 eV; formation energies were 0.5 eV off for Schottky and Frenkel pairs, nearly all in halides, and a like calculation of neutral oxygen vacancies was 0.8 eV off."}}, "run_times": {"this_property": ["Our DFT code, r²SCAN single point (8 atoms, 75 k-points): 9 s on 4 vCPUs (Intel Xeon).", "Our DFT code, HSE06 single point with band energies (8 atoms, 75 k-points, bands at 1 k-point): 45 s on 16 vCPUs (Intel Xeon).", "Our DFT code, r²SCAN single point with band energies (8 atoms, 5×5×5 k-mesh, bands at 4 k-points): 9 s on 4 vCPUs (Intel Xeon).", "Our DFT code, r²SCAN DFPT permittivity and Born charges with their ground state (8 atoms, 75 k-points): 17 min on 4 vCPUs (Intel Xeon).", "Our DFT code, r²SCAN DFPT Γ-point phonons with their ground state (8 atoms, 75 k-points): 16 min on 16 vCPUs (Intel Xeon).", "pydefect, finite-size charge corrections, 12 runs: 2 to 3 s each on 4 vCPUs, summing to 27 s.", "Its runs, timed or not, include those on the perfect crystal, and any on an element, but not those behind its hull of competing phases."]}}